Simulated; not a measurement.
{"formula": "Rh3S8", "space_group": "R-3", "property": "electric field gradients and quadrupole couplings", "method": {"name": "r²SCAN", "program": "dft", "known_error": "In our tests on 74 crystals, 83 quadrupole couplings of various elements lay typically 10% from the measured ones, and within 25% four times in five, though small ones can be far off."}, "notes": ["The gradients are for atoms at rest. Vzz is the tensor's principal value of largest size. A coupling is the size of eQVzz/h, for the isotope's tabulated quadrupole moment Q (Stone, IAEA, INDC(NDS)-0833, 2021). A site's number counts its element's sites in the structure's order."], "caution": "Some of these results are doubtful; see the notes after them.", "values": {"sites": {"Rh": {"Vzz_1e21_V_per_m2": -3.35, "asymmetry": 0.86}, "S1": {"Vzz_1e21_V_per_m2": 14.6, "asymmetry": 0.0, "Vzz_axis": "along c (towards a neighbouring S)", "isotope": "33S", "quadrupole_coupling_size_MHz": 24.4, "highest_NQR_line_MHz": 12.2}, "S2": {"Vzz_1e21_V_per_m2": 17.8, "asymmetry": 0.74, "Vzz_axis": "towards a neighbouring S", "isotope": "33S", "quadrupole_coupling_size_MHz": 29.9, "highest_NQR_line_MHz": 16.3}}}, "structure": {"cell": {"a": 8.088, "c": 9.735}, "sites": [["Rh", "9d", 0.5, 0, 0.5], ["S", "6c", 0, 0, 0.1114], ["S", "18f", 0.0267, 0.2652, 0.3696]], "relaxed_in": "r²SCAN", "starting_structure": "a calculated one from the Alexandria database"}, "ground_state": {"method": "r²SCAN", "program": "dft", "energy_above_hull_meV_per_atom": 0, "magnetic_order": "none"}, "notes_on_the_results": {"notes": ["By Löwdin's projections, S1's p orbital along the axis of Vzz holds 1.13 electrons, and the two across it 1.52 each on average; S2's p orbital along the axis of Vzz holds 1.10 electrons, and the two across it 1.58 each on average. These counts move charge from anions to cations, so they compare only between sites with like neighbours, and to about 0.03 electron. In our tests such counts followed large changes of a gradient, but not always those of about 10%.", "At Rh, a coarser mesh of k-points may change the gradient by up to a quarter, or by 0.04 × 10²¹ V/m² where it is small.", "Where the asymmetry is near 1, Vzz's sign and axis say little."]}, "run_times": {"this_property": ["r²SCAN single point with electric field gradients, 2 runs (11 atoms): 6 s (500 k-points) and 10 s (1,024 k-points) on 16 vCPUs (AMD EPYC).", "r²SCAN single point (11 atoms, 500 k-points): 10 s on 16 vCPUs (AMD EPYC).", "Together these used 6.9 vCPU-minutes."]}}